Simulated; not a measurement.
{"formula": "C16H13Cl2FN2OS", "space_group": "P-1", "property": "orbital make-up of the electronic states", "method": {"name": "r²SCAN+rVV10, with Löwdin's projections of the states", "program": "our DFT code", "known_error": "In our tests on 61 crystals, our DFT code and VASP agreed within 0.05 eV on a centre and 1 point on a share nine times in ten, but another choice of orbitals often changes a share by 10 to 60% of itself, and typically moves a centre by 0.1 eV, or by 0.3 for an early metal's d and 0.7 for a metal's p."}, "notes": ["Our DFT code projects the states on free atoms' orbitals, made orthogonal by Löwdin's method, and our own script averages over energy, so counts and shares are approximate.", "A shell's centre is the mean energy of the middle 80% of its filled states, over all its element's atoms, and its marks are the means around their 10% and 90% points. Its count includes its share of the bonds, so a formally empty shell has one too.", "Energies are from the valence-band top, and states are counted down to −12 eV. A shell may have gaps between its marks, so its centre is a mean and needn't be a level. Weight in a distant band can pull a mark far out, and the centre too.", "The shares of the highest filled and the lowest empty state are means over any states that are degenerate with them. Those within 0.3 eV can differ, since a flatter band nearby can outweigh that state.", "The rest of the states lies in shells that aren't named, such as most elements' outer s, or in no orbital, as between the atoms.", "The remaining notes are on the crystal's structure and ground state.", "In a crystal of molecules, the gap in r²SCAN+rVV10 was typically 35 to 45% narrower than by G₀W₀ in our tests."], "caution": "Some of these results are doubtful; see the notes after them.", "structure": {"cell": {"a": 6.893, "b": 8.699, "c": 13.801, "alpha": 103.03, "beta": 101.29, "gamma": 99.25}, "sites": [["C", "2i", 0.0213, 0.367, 0.251], ["C", "2i", 0.0255, 0.6705, 0.1568], ["C", "2i", 0.1082, 0.2038, 0.3632], ["C", "2i", 0.1164, 0.3782, 0.364], ["C", "2i", 0.1667, 0.4301, 0.1945], ["C", "2i", 0.1738, 0.9694, 0.4249], ["C", "2i", 0.1758, 0.5644, 0.1573], ["C", "2i", 0.1924, 0.1378, 0.4465], ["C", "2i", 0.1946, 0.8775, 0.8818], ["C", "2i", 0.247, 0.8976, 0.4989], ["C", "2i", 0.2593, 0.0576, 0.915], ["C", "2i", 0.2895, 0.2271, 0.5476], ["C", "2i", 0.343, 0.5878, 0.1117], ["C", "2i", 0.3459, -0.0121, 0.5983], ["C", "2i", 0.3662, 0.154, 0.6223], ["C", "2i", 0.4551, 0.4719, 0.1137], ["H", "2i", 0.0693, 0.3431, 0.7896], ["H", "2i", 0.0288, 0.4323, 0.415], ["H", "2i", 0.0753, 0.3586, 0.9198], ["H", "2i", 0.1068, 0.5738, 0.7568], ["H", "2i", 0.1001, 0.8953, 0.3482], ["H", "2i", 0.1009, 0.7976, 0.1755], ["H", "2i", 0.1541, 0.1061, 0.9572], ["H", "2i", 0.257, 0.11, 0.8503], ["H", "2i", 0.2698, 0.4513, 0.3894], ["H", "2i", 0.3729, 0.6856, 0.0763], ["H", "2i", 0.4095, 0.0915, 0.9666], ["H", "2i", 0.4425, 0.2275, 0.699], ["H", "2i", 0.4138, 0.5427, 0.9164], ["O", "2i", 0.2558, 0.7884, 0.9329], ["N", "2i", 0.0088, 0.1047, 0.2762], ["N", "2i", 0.0561, 0.8096, 0.7901], ["S", "2i", 0.3583, 0.3322, 0.1708], ["Cl", "2i", 0.3203, 0.4353, 0.5886], ["Cl", "2i", 0.443, 0.8933, 0.6874], ["F", "2i", 0.223, 0.7363, 0.4751]], "relaxed_in": "r²SCAN+rVV10", "starting_structure": "a measured one from the Crystallography Open Database"}, "values": {"filled_shells": {"C 2p": {"electrons_per_atom": 2.7, "centre_eV": -5.28, "lower_mark_eV": -9.4, "upper_mark_eV": -1.3}, "H 1s": {"electrons_per_atom": 0.7, "centre_eV": -5.56, "lower_mark_eV": -9.5, "upper_mark_eV": -3.3}, "O 2p": {"electrons_per_atom": 4.6, "centre_eV": -3.19, "lower_mark_eV": -6.7, "upper_mark_eV": -0.8}, "N 2p": {"electrons_per_atom": 3.3, "centre_eV": -5.2, "lower_mark_eV": -10.5, "upper_mark_eV": -0.8}, "S 3p": {"electrons_per_atom": 3.8, "centre_eV": -3.23, "lower_mark_eV": -7.2, "upper_mark_eV": -0.7}, "Cl 3p": {"electrons_per_atom": 5.0, "centre_eV": -3.84, "lower_mark_eV": -7.2, "upper_mark_eV": -2.0}, "F 2p": {"electrons_per_atom": 5.2, "centre_eV": -6.66, "lower_mark_eV": -9.8, "upper_mark_eV": -3.9}}, "shares_within_0.3_eV_of_the_valence_band_top_percent": {"C 2p": 59, "N 2p": 22, "O 2p": 9, "Cl 3p": 4, "H 1s": 3, "S 3p": 1, "the rest": 2}, "shares_within_0.3_eV_of_the_conduction_band_bottom_percent": {"C 2p": 66, "N 2p": 21, "O 2p": 4, "Cl 3p": 3, "H 1s": 2, "the rest": 5}, "shares_of_the_highest_filled_state_percent": {"C 2p": 42, "N 2p": 37, "O 2p": 12, "Cl 3p": 4, "H 1s": 3, "S 3p": 1, "the rest": 2}, "shares_of_the_lowest_empty_state_percent": {"C 2p": 62, "N 2p": 25, "O 2p": 4, "Cl 3p": 2, "H 1s": 2, "the rest": 4}}, "ground_state": {"method": "r²SCAN+rVV10", "program": "our DFT code", "energy_above_hull_meV_per_atom": 318, "magnetic_order": "none"}, "notes_on_the_results": {"notes": ["What a shell has below the lowest energy that is counted, as in the 2s bands of N, O and F, is left out, so its count can be short. That limit may run through a band here, so the marks and centres of N 2p may depend on it.", "The remaining notes are on the crystal's structure and ground state.", "Its volume ends 7% smaller than in the measured structure from which it began. The calculation leaves out thermal and zero-point expansion."]}, "run_times": {"this_property": ["Our DFT code, r²SCAN+rVV10 single point with density of states (72 atoms, 36 k-points, 315-point k-mesh for the density of states): 5.1 min on 16 vCPUs (Intel Xeon)."]}}